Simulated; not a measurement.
{"material": "I4/mmm Th₂N₂Te(101) on Pnma GeSe(100)", "family": "junctions of semiconductors and insulators", "design": {"substrate": "GeSe", "film": "Th2N2Te", "fit": 1}, "method": "One abrupt interface between two stoichiometric slabs in vacuum, at 0 K, with the film strained to the substrate. Indices are on the axes of each space group's standard setting. Each crystal was relaxed beforehand in r²SCAN+rVV10 in VASP. The learned potential PET-MAD ranked its faces and endings, and with D3 chose the arrangement, and but for magnetic metals and some other magnets set the film's thinning and inner displacements and each slab's far face, which DFT holds as they are. r²SCAN+rVV10 in our DFT code (PAW, 480 eV, dipole correction) relaxed up to 6 Å on each side of the interface, and the same atoms of each slab alone, for up to three pairs of endings. The values are those of the pair with the highest work of separation less the cost of its two cuts, which is the potential's less what the bare slabs gain in DFT. Band edges are those of the unstrained bulk crystals in HSE06, plus any spin–orbit shift from r²SCAN in VASP, lined up by the atoms' potentials in each slab's middle, and followed to the interface along any field there.", "check_against_measurements": {"summary": "The valence offsets were compared with published measurements on 103 pairs, whatever face was measured, and the conduction offsets on 40, many of them derived from measured gaps. They were 0.91 and 0.93 eV off (root mean square). Half of the valence offsets were within 0.38 eV, but 19 missed by over 1 eV, and the worst by 3.9 eV. Sorted afterwards, those with a face that is said to be made neutral by a partly filled plane, or with a warning of a field, did no better than predicting no change, and those with a gap of over 6 eV were about 1.2 eV off. The work and the dipole are unchecked. About a fifth of the library was added after this comparison: most of its magnets, ordered alloys and semimetals, every crystal of over 24 atoms, and those with Pr, Nd or a noble gas.", "properties": {"valence offset": {"bar": "missed, with a mean error in a change of 0.92 eV, against a bar of 0.35 and 1.76 for predicting no change", "least_change_taken_as_resolved": "0.95 eV"}, "conduction offset": {"bar": "missed, with a mean error in a change of 0.70 eV, against a bar of 0.35 and 1.42 for predicting no change", "least_change_taken_as_resolved": "0.95 eV"}}}, "known_limit": "Our DFT code often warns that a k-mesh, which is shifted off Γ, lacks the crystal's symmetry. For 107 bulk crystals with that warning, the HSE06 gaps were within 0.1 eV of VASP's. Its effect on the slabs is untested.", "warnings": ["Nothing tests how far the two crystals would react in time, or whether this interface could be grown. Other faces, endings or oxygen contents can give very different values."], "caution": "Some of these results are doubtful; see the notes after them.", "substrate": {"formula": "GeSe", "space_group": "Pnma", "lattice_lengths_A": [10.904, 3.785, 4.571], "face": "(100)", "cells_in_the_ending": 1, "outer_planes_before_relaxing": "GeSe, GeSe at 2.6 Å", "on_the_relaxed_bare_face": "each element's outermost atom lies at a depth of 0.0 Å for Ge and 0.2 Å for Se", "hse06_gap_eV": 1.33, "r2scan_rvv10_gap_without_spin_orbit_coupling_eV": 1.04, "spin_orbit_coupling_included": true, "bare_ionisation_energy_eV": 4.97, "bare_electron_affinity_eV": 3.63}, "film": {"formula": "Th2N2Te", "space_group": "I4/mmm", "lattice_lengths_A": [4.096, 4.096, 13.086], "face": "(101)", "cells_in_the_ending": 1, "outer_planes_before_relaxing": "Th, N at 0.3 Å, Te at 1.3 Å, N at 2.3 Å", "on_the_relaxed_bare_face": "each element's outermost atom lies at a depth of 0.0 Å for Th, 0.1 Å for N and 1.2 Å for Te", "note": "The lattice lengths are the unstrained crystal's, and the bare levels the strained film's.", "hse06_gap_eV": 2.05, "r2scan_rvv10_gap_without_spin_orbit_coupling_eV": 1.98, "spin_orbit_coupling_included": true, "bare_ionisation_energy_eV": 2.88, "bare_electron_affinity_eV": 0.84}, "fit": "4 cells of Th₂N₂Te(101) on 6 of GeSe(100), with [13-1] along [021], in 103.8 Å² and 220 atoms; the film is strained by −3.5% and −4.3% in the plane and +2.1% along its normal", "values": {"valence_offset_eV": 0.08, "conduction_offset_eV": 0.8, "work_of_separation_J_per_m2": 0.97, "shortest_distance_across_A": 1.88, "interface_dipole_eV": -2.0, "alignment": "between types I and II, as the two valence edges are nearly level"}, "standard_errors": {}, "definitions": {"valence_offset_eV": "The film's valence edge less the substrate's.", "conduction_offset_eV": "The film's conduction edge less the substrate's.", "work_of_separation_J_per_m2": "The energy to part the interface into two relaxed slabs, with the film still strained.", "shortest_distance_across_A": "The shortest distance between an atom of the substrate and one of the film.", "interface_dipole_eV": "How far joining raises the film's levels against the substrate's, from where a common vacuum level puts them."}, "search": ["the learned potential PET-MAD, with D3's dispersion, relaxed 32 placings, and has a work of separation of 0.91 J/m² for this one", "GeSe ends, before relaxing and in one cell of its face, in GeSe, GeSe at 2.6 Å", "Th₂N₂Te ends, before relaxing and in one cell of its face, in Th, N at 0.3 Å, Te at 1.3 Å, N at 2.3 Å"], "other_endings": [], "bonding": "shortest distance across 1.88 Å (N–Ge, the film's atom first); contacts within 1.17 times their covalent radii and 0.7 Å of both atoms' shortest: N–Ge 1.9 per nm² at 1.88–1.90 Å, Th–Se 3.9 per nm² at 2.97–3.26 Å, Th–Ge 4.8 per nm² at 3.28–3.57 Å", "structure": {"cell_A": [[7.571, 4.571, 0.0], [-7.571, 9.142, 0.0], [0.0, 0.0, 60.48]], "symbols": "Ge Se Se Ge Ge Se Se Ge Ge Se Se Ge Ge Se Se Ge Ge Se Se Ge Ge Se Se Ge Ge Se Se Ge Ge Se Se Ge Ge Se Se Ge Ge Se Se Ge Ge Se Se Ge Ge Se Se Ge Ge Se Se Ge Ge Se Se Ge Ge Se Se Ge Ge Se Se Ge Ge Se Se Ge Ge Se Se Ge Ge Se Se Ge Ge Se Se Ge Ge Se Se Ge Ge Se Se Ge Ge Se Se Ge Ge Se Se Ge Ge Se Se Ge Ge Se Se Ge Ge Se Se Ge Ge Se Se Ge Ge Se Se Ge Ge Se Se Ge Th N Te N Th Th N Te N Th Th N Te N Th Th N Te N Th Th N Te N Th Th N Te N Th Th N Te N Th Th N Te N Th Th N Te N Th Th N Te N Th Th N Te N Th Th N Te N Th Th N Te N Th Th N Te N Th Th N Te N Th Th N Te N Th Th N Te N Th Th N Te N Th Th N Te N Th Th N Te N Th", "substrate_atoms": 120, "positions_from_the_learned_potential_A": [[-0.95, 7.39, 7.45], [-2.84, 9.11, 7.66], [-0.95, 6.83, 9.92], [-2.84, 5.12, 10.13], [-0.95, 8.61, 12.96], [-2.84, 6.91, 13.23], [-0.95, 4.62, 15.46], [-2.84, 6.33, 15.73], [-0.95, 7.39, 18.41], [-2.84, 9.09, 18.68], [-0.95, 6.81, 20.91], [-2.84, 5.1, 21.18], [-0.95, 8.61, 23.87], [-2.84, 6.91, 24.13], [-0.95, 4.62, 26.36], [-2.84, 6.33, 26.63], [-0.82, 7.61, 29.22], [-2.8, 9.21, 29.78], [-0.93, 6.66, 31.8], [-2.89, 5.01, 32.3], [-0.95, 11.96, 7.45], [4.73, 4.54, 7.66], [-0.95, 11.4, 9.92], [-2.84, 9.69, 10.13], [6.62, 4.04, 12.96], [-2.84, 11.48, 13.23], [-0.95, 9.19, 15.46], [-2.84, 10.9, 15.73], [-0.95, 11.96, 18.41], [4.73, 4.52, 18.68], [-0.95, 11.38, 20.91], [-2.84, 9.67, 21.18], [6.62, 4.04, 23.87], [-2.84, 11.48, 24.13], [-0.95, 9.19, 26.36], [-2.84, 10.9, 26.63], [-0.85, 11.99, 29.51], [4.8, 4.6, 29.58], [-1.04, 11.52, 32.1], [-2.85, 9.8, 32.21], [2.83, 2.82, 7.45], [0.94, 4.54, 7.66], [2.84, 2.26, 9.92], [-6.63, 9.69, 10.13], [2.84, 4.04, 12.96], [0.95, 2.34, 13.23], [-4.73, 9.19, 15.46], [0.95, 1.75, 15.73], [2.84, 2.82, 18.41], [0.95, 4.52, 18.68], [2.84, 2.23, 20.91], [-6.62, 9.67, 21.18], [2.84, 4.04, 23.87], [0.95, 2.34, 24.13], [-4.73, 9.19, 26.36], [0.95, 1.75, 26.63], [2.88, 2.88, 29.34], [0.99, 4.57, 29.46], [2.87, 2.41, 31.95], [1.03, 0.73, 32.12], [2.83, 7.39, 7.45], [0.94, 9.11, 7.66], [2.84, 6.83, 9.92], [0.94, 5.12, 10.13], [2.84, 8.61, 12.96], [0.95, 6.91, 13.23], [2.84, 4.62, 15.46], [0.95, 6.33, 15.73], [2.84, 7.39, 18.41], [0.95, 9.09, 18.68], [2.84, 6.81, 20.91], [0.95, 5.1, 21.18], [2.84, 8.61, 23.87], [0.95, 6.91, 24.13], [2.84, 4.62, 26.36], [0.95, 6.33, 26.63], [2.76, 7.58, 29.3], [0.94, 9.18, 29.78], [2.83, 6.82, 31.91], [0.94, 4.89, 31.97], [-4.74, 7.39, 7.45], [-6.63, 9.11, 7.66], [-4.73, 6.83, 9.92], [0.94, 9.69, 10.13], [-4.73, 8.61, 12.96], [0.95, 11.48, 13.23], [2.84, 9.19, 15.46], [0.95, 10.9, 15.73], [-4.73, 7.39, 18.41], [-6.62, 9.09, 18.68], [-4.73, 6.81, 20.91], [0.95, 9.67, 21.18], [-4.73, 8.61, 23.87], [0.95, 11.48, 24.13], [2.84, 9.19, 26.36], [0.95, 10.9, 26.63], [-4.66, 7.45, 29.49], [-6.56, 9.16, 29.73], [-4.8, 6.68, 32.0], [0.74, 10.27, 33.65], [-0.95, 2.82, 7.45], [-2.84, 4.54, 7.66], [-0.95, 2.26, 9.92], [4.73, 5.12, 10.13], [-0.95, 4.04, 12.96], [4.73, 6.91, 13.23], [6.62, 4.62, 15.46], [4.73, 6.33, 15.73], [-0.95, 2.82, 18.41], [-2.84, 4.52, 18.68], [-0.95, 2.23, 20.91], [4.73, 5.1, 21.18], [-0.95, 4.04, 23.87], [4.73, 6.91, 24.13], [6.62, 4.62, 26.36], [4.73, 6.33, 26.63], [-0.98, 2.94, 29.24], [-2.86, 4.59, 29.66], [-0.87, 2.39, 31.86], [4.82, 5.23, 31.94], [2.01, 8.53, 53.03], [0.4, 10.05, 52.94], [-4.36, 7.94, 51.93], [2.19, 9.12, 50.95], [0.63, 10.81, 50.69], [-5.84, 9.9, 49.18], [0.18, 9.3, 48.91], [-4.64, 7.0, 47.93], [1.88, 1.26, 46.94], [0.31, 9.77, 46.61], [-6.16, 8.82, 45.26], [-3.94, 9.33, 44.92], [2.59, 10.45, 43.94], [-6.02, 9.28, 42.95], [-3.81, 9.79, 42.61], [1.08, 12.27, 41.27], [-4.28, 8.21, 40.93], [2.26, 9.32, 39.94], [-6.35, 8.15, 38.98], [-4.13, 8.71, 38.67], [0.8, 11.23, 37.25], [-4.59, 7.24, 36.89], [2.03, 8.31, 36.14], [0.96, 11.71, 34.81], [-4.32, 7.91, 34.71], [-1.78, 9.67, 53.03], [-3.38, 11.19, 52.94], [7.0, 4.51, 51.93], [-1.6, 10.26, 50.95], [4.41, 2.81, 50.69], [5.51, 6.47, 49.18], [-3.61, 10.45, 48.91], [-0.85, 12.71, 47.93], [-1.9, 2.4, 46.94], [-3.47, 10.91, 46.61], [5.2, 5.4, 45.26], [-0.15, 1.33, 44.92], [-1.19, 11.59, 43.94], [5.33, 5.85, 42.95], [-0.02, 1.79, 42.61], [4.86, 4.27, 41.27], [7.08, 4.78, 40.93], [-1.53, 10.47, 39.94], [5.01, 4.72, 38.97], [-0.35, 0.69, 38.65], [4.53, 3.21, 37.21], [-0.76, 12.86, 36.9], [-1.81, 9.52, 36.09], [4.72, 3.85, 35.04], [6.84, 4.28, 34.69], [2.01, 1.67, 53.03], [0.4, 3.19, 52.94], [3.21, 5.65, 51.93], [2.19, 2.26, 50.95], [0.63, 3.95, 50.69], [1.73, 7.61, 49.18], [0.18, 2.45, 48.91], [2.93, 4.71, 47.93], [1.88, 8.11, 46.94], [0.31, 2.91, 46.61], [1.42, 6.54, 45.26], [3.63, 7.05, 44.92], [2.59, 3.59, 43.94], [1.55, 6.99, 42.95], [3.76, 7.51, 42.61], [1.08, 5.42, 41.27], [3.29, 5.92, 40.93], [2.26, 2.47, 39.94], [1.2, 5.87, 38.98], [3.43, 6.4, 38.66], [0.73, 4.4, 37.13], [2.96, 4.88, 36.95], [1.89, 1.44, 36.05], [0.96, 5.17, 34.91], [3.17, 5.45, 34.74], [-1.78, 2.82, 53.03], [-3.38, 4.34, 52.94], [-0.58, 6.79, 51.93], [-1.6, 3.41, 50.95], [-3.16, 5.1, 50.69], [-2.06, 8.76, 49.18], [3.96, 8.16, 48.91], [-0.85, 5.85, 47.93], [-1.9, 9.26, 46.94], [4.1, 8.63, 46.61], [-2.37, 7.68, 45.26], [-0.15, 8.19, 44.92], [-1.19, 4.73, 43.94], [-2.24, 8.14, 42.95], [-0.02, 8.65, 42.61], [-2.71, 6.56, 41.27], [-0.49, 7.07, 40.93], [-1.53, 3.61, 39.94], [-2.58, 7.03, 38.96], [-0.34, 7.56, 38.69], [-3.0, 5.58, 37.11], [-0.79, 6.1, 36.93], [-1.84, 2.58, 36.02], [-2.76, 6.36, 34.9], [-0.53, 6.83, 34.78]], "relaxed_positions_A": [[-0.95, 7.39, 7.45], [-2.84, 9.11, 7.66], [-0.95, 6.83, 9.92], [-2.84, 5.12, 10.13], [-0.95, 8.61, 12.96], [-2.84, 6.91, 13.23], [-0.95, 4.62, 15.46], [-2.84, 6.33, 15.73], [-0.95, 7.39, 18.41], [-2.84, 9.09, 18.68], [-0.95, 6.81, 20.91], [-2.84, 5.1, 21.18], [-0.95, 8.61, 23.87], [-2.84, 6.91, 24.13], [-0.95, 4.62, 26.36], [-2.84, 6.33, 26.63], [-0.8, 7.54, 29.27], [-2.81, 9.09, 29.72], [-0.93, 6.6, 31.82], [-2.92, 5.19, 33.22], [-0.95, 11.96, 7.45], [4.73, 4.54, 7.66], [-0.95, 11.4, 9.92], [-2.84, 9.69, 10.13], [6.62, 4.04, 12.96], [-2.84, 11.48, 13.23], [-0.95, 9.19, 15.46], [-2.84, 10.9, 15.73], [-0.95, 11.96, 18.41], [4.73, 4.52, 18.68], [-0.95, 11.38, 20.91], [-2.84, 9.67, 21.18], [6.62, 4.04, 23.87], [-2.84, 11.48, 24.13], [-0.95, 9.19, 26.36], [-2.84, 10.9, 26.63], [-0.88, 11.91, 29.51], [4.78, 4.57, 29.51], [-1.1, 11.55, 32.06], [-2.86, 9.78, 32.13], [2.83, 2.82, 7.45], [0.94, 4.54, 7.66], [2.84, 2.26, 9.92], [-6.63, 9.69, 10.13], [2.84, 4.04, 12.96], [0.95, 2.34, 13.23], [-4.73, 9.19, 15.46], [0.95, 1.75, 15.73], [2.84, 2.82, 18.41], [0.95, 4.52, 18.68], [2.84, 2.23, 20.91], [-6.62, 9.67, 21.18], [2.84, 4.04, 23.87], [0.95, 2.34, 24.13], [-4.73, 9.19, 26.36], [0.95, 1.75, 26.63], [2.84, 2.9, 29.27], [0.97, 4.61, 29.41], [2.86, 2.34, 31.84], [1.01, 0.69, 31.98], [2.83, 7.39, 7.45], [0.94, 9.11, 7.66], [2.84, 6.83, 9.92], [0.94, 5.12, 10.13], [2.84, 8.61, 12.96], [0.95, 6.91, 13.23], [2.84, 4.62, 15.46], [0.95, 6.33, 15.73], [2.84, 7.39, 18.41], [0.95, 9.09, 18.68], [2.84, 6.81, 20.91], [0.95, 5.1, 21.18], [2.84, 8.61, 23.87], [0.95, 6.91, 24.13], [2.84, 4.62, 26.36], [0.95, 6.33, 26.63], [2.83, 7.63, 29.17], [0.95, 9.2, 29.7], [2.82, 6.87, 31.78], [0.96, 4.97, 31.93], [-4.74, 7.39, 7.45], [-6.63, 9.11, 7.66], [-4.73, 6.83, 9.92], [0.94, 9.69, 10.13], [-4.73, 8.61, 12.96], [0.95, 11.48, 13.23], [2.84, 9.19, 15.46], [0.95, 10.9, 15.73], [-4.73, 7.39, 18.41], [-6.62, 9.09, 18.68], [-4.73, 6.81, 20.91], [0.95, 9.67, 21.18], [-4.73, 8.61, 23.87], [0.95, 11.48, 24.13], [2.84, 9.19, 26.36], [0.95, 10.9, 26.63], [-4.63, 7.25, 29.55], [-6.55, 9.02, 29.64], [-4.8, 6.66, 32.06], [0.72, 10.35, 33.59], [-0.95, 2.82, 7.45], [-2.84, 4.54, 7.66], [-0.95, 2.26, 9.92], [4.73, 5.12, 10.13], [-0.95, 4.04, 12.96], [4.73, 6.91, 13.23], [6.62, 4.62, 15.46], [4.73, 6.33, 15.73], [-0.95, 2.82, 18.41], [-2.84, 4.52, 18.68], [-0.95, 2.23, 20.91], [4.73, 5.1, 21.18], [-0.95, 4.04, 23.87], [4.73, 6.91, 24.13], [6.62, 4.62, 26.36], [4.73, 6.33, 26.63], [-1.03, 3.0, 29.15], [-2.85, 4.61, 29.59], [-0.87, 2.37, 31.76], [4.79, 5.3, 31.86], [2.01, 8.67, 53.01], [0.41, 10.19, 52.91], [-4.36, 8.08, 51.9], [2.19, 9.26, 50.92], [0.63, 10.95, 50.66], [-5.84, 10.04, 49.15], [0.18, 9.44, 48.88], [-4.64, 7.14, 47.9], [1.89, 1.4, 46.91], [0.32, 9.91, 46.58], [-6.15, 8.96, 45.23], [-3.93, 9.47, 44.9], [2.6, 10.59, 43.91], [-6.02, 9.42, 42.92], [-3.8, 9.93, 42.58], [1.08, 12.41, 41.24], [-4.27, 8.35, 40.9], [2.26, 9.46, 39.91], [-6.34, 8.27, 38.92], [-4.13, 8.84, 38.63], [0.78, 11.32, 37.22], [-4.57, 7.32, 36.82], [2.05, 8.43, 36.08], [0.94, 11.79, 34.78], [-4.4, 8.02, 34.68], [-1.78, 9.81, 53.01], [-3.38, 11.33, 52.91], [7.0, 4.65, 51.9], [-1.59, 10.4, 50.92], [4.42, 2.95, 50.66], [5.52, 6.61, 49.15], [-3.6, 10.59, 48.88], [-0.85, 12.85, 47.9], [-1.9, 2.54, 46.91], [-3.47, 11.05, 46.58], [5.21, 5.53, 45.23], [-0.15, 1.47, 44.9], [-1.19, 11.73, 43.91], [5.34, 5.99, 42.92], [-0.02, 1.93, 42.58], [4.87, 4.41, 41.24], [7.08, 4.92, 40.9], [-1.53, 10.61, 39.91], [5.01, 4.85, 38.92], [-0.35, 0.81, 38.59], [4.52, 3.32, 37.19], [-0.77, 12.95, 36.86], [-1.85, 9.61, 36.03], [4.71, 3.94, 35.0], [6.81, 4.36, 34.65], [2.01, 1.81, 53.01], [0.41, 3.33, 52.91], [3.21, 5.79, 51.9], [2.19, 2.4, 50.92], [0.63, 4.09, 50.66], [1.73, 7.75, 49.15], [0.18, 2.59, 48.88], [2.94, 4.85, 47.9], [1.89, 8.25, 46.91], [0.32, 3.05, 46.58], [1.42, 6.68, 45.23], [3.64, 7.19, 44.9], [2.6, 3.73, 43.91], [1.55, 7.13, 42.92], [3.77, 7.65, 42.58], [1.08, 5.56, 41.24], [3.3, 6.06, 40.9], [2.26, 2.61, 39.91], [1.2, 6.0, 38.92], [3.44, 6.52, 38.61], [0.73, 4.52, 37.12], [2.95, 4.99, 36.91], [1.88, 1.55, 35.95], [0.94, 5.3, 34.9], [3.17, 5.53, 34.7], [-1.78, 2.96, 53.01], [-3.38, 4.48, 52.91], [-0.57, 6.93, 51.9], [-1.59, 3.55, 50.92], [-3.15, 5.23, 50.66], [-2.05, 8.9, 49.15], [3.97, 8.3, 48.88], [-0.85, 5.99, 47.9], [-1.9, 9.4, 46.91], [4.1, 8.77, 46.58], [-2.36, 7.82, 45.23], [-0.15, 8.33, 44.9], [-1.19, 4.87, 43.91], [-2.23, 8.27, 42.92], [-0.02, 8.79, 42.58], [-2.7, 6.7, 41.24], [-0.49, 7.21, 40.9], [-1.53, 3.75, 39.91], [-2.58, 7.14, 38.91], [-0.33, 7.7, 38.65], [-2.99, 5.67, 37.16], [-0.82, 6.23, 36.87], [-1.85, 2.67, 35.97], [-2.79, 6.33, 34.73], [-0.47, 6.98, 34.75]], "largest_force_eV_per_A": 0.022}, "notes_on_the_results": {"warnings": ["In the slab of Th₂N₂Te, the elements' potentials have shifted from the bulk's by amounts that differ by 0.30 eV, and their mean places its edges.", "The joined cell has rearranged, moving an atom of Ge in GeSe by 1.7 Å, and another search could end elsewhere.", "The calculated cell of GeSe differs in shape from its measured one by over 5%, so the fit and the strains may not be the real crystal's."]}, "run_times": ["structure search with the learned potential PET-MAD and D3 (220 atoms): 307 s on 16 vCPUs (AMD EPYC).", "r²SCAN+rVV10 potentials and edges of a bulk crystal in our DFT code, 2 runs (5 to 8 atoms): 4 to 7 s each on 16 vCPUs (AMD EPYC).", "HSE06 band edges of a bulk crystal in our DFT code, 2 runs (5 to 8 atoms): 9 to 10 s each on 16 vCPUs (AMD EPYC).", "r²SCAN+rVV10 relaxation of a slab in our DFT code, 4 runs (100 to 220 atoms): 155 to 4,192 s each on 16 vCPUs (Intel Xeon).", "r²SCAN+rVV10 single point of a slab in our DFT code (220 atoms): 457 s on 60 vCPUs (Intel Xeon).", "r²SCAN+rVV10 single point of a slab in our DFT code, 2 runs (100 to 120 atoms): 65 to 306 s each on 16 vCPUs (Intel Xeon)."]}